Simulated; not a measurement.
{"formula": "Na2PbTcF8", "space_group": "P2/m", "property": "relaxed structure and formation energy", "method": {"name": "r²SCAN", "program": "dft", "known_error": "On oxides and halides in our tests, it missed measured formation enthalpies by 0.07 eV per atom and volumes by 1% on average. Its competing phases and elements may have used any of our builds. Put on one zero, their energies agreed within 0.13 meV per atom in nine of ten, but about one magnetic run in fifty ended in another state."}, "notes": ["A learned potential took the relaxation's first steps, and DFT finished it. No distortion of lower symmetry was looked for, except any that an order of spins or orbitals brings, so the crystal may be unstable against one.", "The values with spin–orbit coupling rest on a further run, with no atom moved and the spins started along c. All the others leave it out. In our tests on four compounds of Pb, formation energies lay 0.12 eV per atom below measured enthalpies on average without the coupling, and 0.03 below with it.", "The hull is built from a list of measured and predicted phases of these elements, in the same method. Most of those were relaxed by a learned potential and then loosely by DFT, which in a few left the potential's cell as it was.", "In our tests the cohesive energies of 22 transition metals missed by 0.4 eV per atom on average, and a compound carries its elements' errors in proportion.", "Without spin–orbit coupling, which lowers free atoms of Tl, Pb, Bi and Po, the cohesive energy is too high.", "The density takes Tc's mass number as 98.", "A label such as F1 counts that element's sites, in the structure's order.", "The formation energy is relative to bcc Na, fcc Pb, hcp Tc and F₂ molecules.", "Our list of phases has no other structure of this formula, so none was compared.", "Technetium has no stable isotope, so this crystal is radioactive.", "Its gap is called direct or indirect in the zone of the magnetic cell, which is twice as large as the crystal's primitive cell and folds its bands.", "r²SCAN can choose the wrong magnetic order, or give one to a crystal that really has none."], "caution": "Some of these results are doubtful; see the notes after them.", "structure": {"cell": {"a": 4.36, "b": 7.43, "c": 5.383, "beta": 92.2}, "sites": [["Na", "2i", 0, 0.2499, 0], ["Pb", "1g", 0.5, 0, 0.5], ["Tc", "1h", 0.5, 0.5, 0.5], ["F", "2m", 0.033, 0, 0.2476], ["F", "2n", 0.1436, 0.5, 0.2741], ["F", "4o", 0.3726, 0.3037, 0.7147]], "relaxed_in": "r²SCAN", "before_relaxation": {"source": "a calculated one from the Alexandria database", "space_group": "P2/m", "cell": {"a": 4.869, "b": 7.365, "c": 5.409, "beta": 90.08}, "sites": [["Na", "2i", 0, 0.2494, 0], ["Pb", "1g", 0.5, 0, 0.5], ["Tc", "1h", 0.5, 0.5, 0.5], ["F", "2m", 0.141, 0, 0.2167], ["F", "2n", 0.2096, 0.5, 0.2469], ["F", "4o", 0.3232, 0.3028, 0.6901]]}}, "values": {"formation_energy_eV_per_atom": -2.662, "energy_above_hull_meV_per_atom": 75, "cohesive_energy_eV_per_atom": 4.18, "band_gap_eV": 2.64, "gap_is_direct": false, "least_direct_gap_eV": 2.66, "density_g_per_cm3": 4.79, "volume_Å3_per_atom": 14.52, "magnetic_order": "antiferromagnetic", "kind_of_order_is_decided_in_this_method": true, "net_moment_μB_per_formula_unit": 0.0, "formation_energy_with_spin_orbit_eV_per_atom": -2.63, "band_gap_with_spin_orbit_eV": 2.59, "dimensions_of_bonding": 3, "is_polar": false, "nearest_neighbours_Å": {"Tc–F": 1.94, "Na–F": 2.29, "Pb–F": 2.4}, "neighbours": {"Na": "8 F (6 at 2.29 to 2.44 and 2 at 3.11 Å)", "Pb": "8 F (2 at 2.40, 4 at 2.60 and 2 at 2.74 Å)", "Tc": "6 F (2 at 1.94 and 4 at 1.95 Å) [TcF₆ octahedron, angles 82 to 98°]", "F1": "2 Na at 2.29 Å and 2 Pb at 2.40 and 2.74 Å", "F2": "1 Tc at 1.94 Å and 2 Na at 2.44 Å", "F3": "1 Tc at 1.95 Å, 2 Na at 2.31 and 3.11 Å and 1 Pb at 2.60 Å"}, "shortest_distances_of_other_pairs_Å": {"Na–Na": 3.71, "Pb–Tc": 3.72, "Na–Pb": 3.87, "Na–Tc": 3.87}, "lowest_mixture_of_other_formulas": [{"formula": "Na2TcF6", "space_group": "P4_2/mnm", "share_of_atoms": 0.75, "formation_energy_eV_per_atom": -2.798, "structure_is_from": "OQMD"}, {"formula": "PbF2", "space_group": "Fm-3m", "share_of_atoms": 0.25, "formation_energy_eV_per_atom": -2.557, "structure_is_from": "the Materials Project"}], "energy_above_that_mixture_meV_per_atom": 75}, "notes_on_the_results": {"notes": ["The crystal's relaxation moved far from the starting structure.", "Through its 8 F, Na shares edges with 4 Na, 4 Pb and 2 Tc, and corners with 2 Tc. Through its 8 F, Pb shares edges with 8 Na, 2 Pb and 2 Tc. Through its 6 F, Tc shares edges with 4 Na and 2 Pb, and corners with 4 Na.", "Without a U, the gap in r²SCAN of a compound with moments on an open d shell can be several times too narrow."]}, "run_times": {"relaxation_and_ground_state": ["The learned potential PET-MAD, first guess at the structure, which DFT may not use (12 atoms): 16 s on 4 vCPUs (AMD EPYC).", "r²SCAN single point, 17 runs: from 7 s (12 atoms, 36 k-points, light settings) to 29 s (12 atoms, 96 k-points, spin-polarised, light settings) on 4 vCPUs (Intel Xeon), summing to 5.0 min.", "r²SCAN single point, 6 runs (spin-polarised): from 8 s to 26 s (both of those: 24 atoms, 48 k-points, light settings) on 16 vCPUs (Intel Xeon), summing to 1.9 min.", "r²SCAN relaxation, 4 runs (spin-polarised): from 6 s (12 atoms, 60 k-points, 2 steps) to 40 s (24 atoms, 30 k-points, 10 steps) on 16 vCPUs (Intel Xeon), summing to 81 s.", "r²SCAN single point with band energies, 3 runs (24 atoms, spin-polarised): from 15 s (3×3×3 k-mesh, bands at 13 k-points) to 47 s (120 k-points, bands at 90 k-points) on 16 vCPUs (Intel Xeon), summing to 1.7 min.", "r²SCAN+SOC single point with band energies (24 atoms, 3×3×3 k-mesh, bands at 13 k-points): 49 s on 16 vCPUs (Intel Xeon).", "Together these used 1.9 vCPU-hours."]}}